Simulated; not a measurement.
{"formula": "Ni8Al2As", "space_group": "Immm", "property": "Bader charges", "method": {"name": "r²SCAN, with Bader's analysis of the density", "program": "our DFT code", "known_error": "In our tests on over 100 crystals, our DFT code's and VASP's mean charges of an element differed by 0.01 e in the median, and by about 0.3 e at most, in perchlorates, where our DFT code's match a calculation with all the electrons."}, "notes": ["Sites are numbered by element in the order of the structure's list, and are given only where an element's atoms differ by 0.05 e or more.", "A Bader charge is not an oxidation state: in a salt it's usually smaller, and in an alloy it also counts how the atoms share the space.", "Our own script averages the atoms' charges, and gives any maximum of the density on a bond between two like atoms of a non-metal or metalloid to those atoms.", "Electrons between the atoms, as in an electride, count as an atom's unless the density has a maximum there."], "structure": {"cell": {"a": 4.046, "b": 5.156, "c": 12.217}, "sites": [["Ni", "4g", 0, 0.2584, 0], ["Ni", "4i", 0, 0, 0.1799], ["Ni", "8l", 0, 0.2395, 0.3544], ["Al", "4j", 0.5, 0, 0.3151], ["As", "2b", 0, 0.5, 0.5]], "relaxed_in": "r²SCAN", "starting_structure": "a calculated one from the Alexandria database"}, "values": {"mean_charges_e": {"Ni": -0.47, "Al": 1.96, "As": -0.16}, "charges_of_unlike_sites_e": {"Ni1": -0.19, "Ni2": -0.39, "Ni3": -0.65}, "mean_basin_volumes_Å3": {"Ni": 12.9, "Al": 5.4, "As": 13.7}}, "ground_state": {"method": "r²SCAN", "program": "our DFT code", "energy_above_hull_meV_per_atom": 92, "magnetic_order": "none"}, "run_times": {"this_property": ["Our DFT code, r²SCAN single point with Bader charges (11 atoms, 768 k-points): 66 s on 4 vCPUs (AMD EPYC)."]}}